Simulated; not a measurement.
{"formula": "K6Si2O7", "space_group": "P2_1/c", "property": "point defect", "of": {"defect": "F on O's site", "site": ["O", "4e", 0.0054, 0.2147, 0.4346]}, "method": {"name": "HSE06 supercell at one k-point, with the atoms held where r²SCAN left them after a search in PBEsol, and corrected for its size", "program": "VASP 6.6.1, with our DFT code for the band gap and the permittivities, and pydefect 0.10.1 for the correction"}, "notes": ["The remaining notes are on the crystal's structure and ground state.", "The gap in r²SCAN is typically 20 to 30% too narrow, by our tests."], "caution": "Some of these results are doubtful; see the notes after them.", "values": {"host_band_gap_eV": 5.25, "stable_charges": null, "transition_levels": [{"charges": "+1/-1", "above_valence_band_eV": null, "below_conduction_band_eV": null}]}, "structure": {"cell": {"a": 6.436, "b": 8.87, "c": 10.855, "beta": 124.88}, "sites": [["K", "4e", 0.1028, 0.2179, 0.2224], ["K", "4e", 0.2931, 0.5262, 0.0454], ["K", "4e", 0.4708, 0.149, 0.0857], ["Si", "4e", 0.174, 0.636, 0.6263], ["O", "2a", 0, 0, 0], ["O", "4e", 0.0054, 0.2147, 0.4346], ["O", "4e", 0.2391, 0.5818, 0.7878], ["O", "4e", 0.4279, 0.6589, 0.6287]], "relaxed_in": "r²SCAN", "starting_structure": "a measured one from the Crystallography Open Database"}, "ground_state": {"method": "r²SCAN", "program": "our DFT code", "energy_above_hull_meV_per_atom": 0, "magnetic_order": "none"}, "notes_on_the_results": {"notes": ["Charges from +1 to −1 were calculated, in a supercell of 60 atoms whose images lie 10.9 Å apart. There, at one mean-value k-point, away from Γ, VASP relaxed 13 defect structures with PBEsol, and then, with r²SCAN, the best at each charge that the defect held. A relaxation stops, often at its first step in the second functional, once it is predicted to gain under 4 meV more in the first or 8 meV in the second, and that gain is counted. One that runs out of steps may have up to 50 meV left. The size correction (after Kumagai and Oba) uses a static permittivity of 6.3 to 7.8 by axis. Of three sites it is on the one that is lowest at a charge of +1, by 0.01 and 1.09 eV in PBEsol. Its other charges were started only there, and on another site its levels may differ. Of the four sites that O has, only three were calculated.", "VASP then ran HSE06 on three of the defect's structures and on the perfect cell, with the atoms held. Those are the states that were stable in r²SCAN or might become so, and the hybrid hasn't tested any other charge. The valence-band top is the perfect cell's highest level, moved by r²SCAN's step from its k-point to the true top, and the gap of 5.3 eV is HSE06's by our DFT code.", "As the Fermi level rises through the gap, the defect's charge seems to go from +1 to −1. (+1/−1) isn't settled: at a charge of 0, the study in r²SCAN, with self-interaction taken out, traps its electron, and the hybrid binds it less than that study does, and by under 0.6 eV if at all, on a structure from that study. Whatever that state's energy, the charges +1 and −1 cross 4.38 eV above the valence-band top and 0.87 eV below the conduction-band bottom, so the donor level is at least that deep. The charge of −1 may not be stable at all, since the state at a charge of 0 may lie lower.", "Counting from the valence-band top, the study from r²SCAN's energies, in the same gap, has (+1/0) at 3.98 eV; (0/−1) unsettled at 4.65 eV. That study's energy at a charge of 0 isn't plain r²SCAN's, whose self-interaction tends to spread a carrier. The trapped electron's energy is taken from its orbital, as calculated in the same structure without that carrier. Not all of that study's levels are settled.", "At a charge of +1, it has 1 Si at 1.71 Å, where O had 1 Si at 1.63 Å. At a charge of −1, it has 5 K at 2.47 to 2.59 Å and 2 O at 2.90 to 2.96 Å, where O had 1 Si at 1.63 Å and 3 K at 2.63 to 2.71 Å (of which 1 Si is now 3.41 Å away), and lies 2.4 Å off the site.", "With self-interaction taken out, the study in r²SCAN traps an electron 1.27 eV from the conduction-band bottom, at a charge of 0. Methods can differ by half an eV or more on such a carrier, even on one structure.", "These further numbers aren't settled. A state at a charge of 0 isn't counted, since a carrier is bound less than in r²SCAN with its self-interaction taken out. If it is counted, then by HSE06's own states, at +1, 0 and −1, the metastable (+1/0) lies 0.06 eV below the conduction-band bottom.", "At a charge of −1 it has moved so far that it is really an interstitial beside a vacancy. Only the nearest neighbours are listed, so longer bonds may be left out.", "HSE06 often makes so wide a gap too narrow, by a few tenths of an eV or, in the widest, by over 2 eV, so levels may lie further from one edge or both than is given, and one just inside the true gap may be missed."], "on_the_method": {"known_error": "Twenty donors' levels were 0.13 eV from measured ones on average, but the eight deeper than 0.1 eV were 0.3 off and the worst 1.2."}}, "run_times": {"this_property": ["Our DFT code, r²SCAN single point (30 atoms, 24 k-points): 13 s on 4 vCPUs (AMD EPYC).", "Our DFT code, HSE06 single point (30 atoms, 12 k-points): 91 s on 16 vCPUs (AMD EPYC).", "Our DFT code, r²SCAN single point with band energies (30 atoms, 40 k-points, bands at 4 k-points): 10 s on 16 vCPUs (AMD EPYC).", "Our DFT code, r²SCAN DFPT Γ-point phonons, permittivity and Born charges with their ground state (30 atoms, 24 k-points, further k-points of its own for the field's response): 84 s on 16 vCPUs (AMD EPYC).", "pydefect, finite-size charge corrections, 20 runs: 2 s each on 4 vCPUs, summing to 40 s.", "Its runs, timed or not, include those on the perfect crystal, and the semilocal search for the defect's structures."]}}